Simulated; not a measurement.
{"formula": "LaZnAl11O19", "space_group": "P6_3mc", "property": "band gap", "method": {"name": "HSE06, without phonons or spin–orbit coupling, but for the values that name the coupling", "program": "dft"}, "values": {"band_gap_eV": 6.84, "gap_type": "direct", "valence_top_at": "Γ", "conduction_bottom_at": "Γ", "least_direct_gap_eV": 6.84, "band_gap_with_spin_orbit_eV": 6.79}, "structure": {"cell": {"a": 5.585, "c": 22.091}, "sites": [["La", "2b", "1/3", "2/3", 0.0003], ["Zn", "2b", "1/3", "2/3", 0.2751], ["Al", "2a", 0, 0, 0.2509], ["Al", "2a", 0, 0, 0.4853], ["Al", "2b", "1/3", "2/3", 0.4367], ["Al", "2b", "1/3", "2/3", 0.558], ["Al", "2b", "1/3", "2/3", 0.7233], ["Al", "6c", 0.1673, 0.8327, 0.8558], ["Al", "6c", 0.1682, 0.8318, 0.1406], ["O", "2a", 0, 0, 0.103], ["O", "2a", 0, 0, 0.4019], ["O", "2b", "1/3", "2/3", 0.1863], ["O", "2b", "1/3", "2/3", 0.805], ["O", "6c", 0.1474, 0.8526, 0.305], ["O", "6c", 0.1566, 0.8434, 0.6976], ["O", "6c", 0.1805, 0.8195, 0.4976], ["O", "6c", 0.4935, 0.5065, 0.8998], ["O", "6c", 0.4962, 0.5038, 0.0966]], "relaxed_in": "r²SCAN", "starting_structure": "a guess, made by putting other elements into another crystal's structure, and relaxing or resizing it with learned potentials"}, "ground_state": {"method": "r²SCAN", "program": "dft", "energy_above_hull_meV_per_atom": 0, "band_gap_eV": 4.89, "magnetic_order": "none"}, "notes_on_the_results": {"notes": ["The gap with spin–orbit coupling is HSE06's, less the 0.05 eV that the coupling takes from the gap in r²SCAN on this structure."], "on_the_method": {"known_error": "In our tests on 19 crystals other than halides to which it gave over 6 eV, HSE06 missed the measured gap, mostly an edge of absorption, by 0.65 eV on average, and was usually too narrow."}}, "run_times": {"this_property": ["HSE06 single point with band energies (64 atoms, 16 k-points, bands at 6 k-points): 2.1 min on 16 vCPUs (AMD EPYC).", "r²SCAN+SOC single point with band energies (64 atoms, 16 k-points, with a search for the band edges over many further k-points): 2.5 min on 16 vCPUs (AMD EPYC).", "Together these used 74 vCPU-minutes.", "Of these, the runs added for a study of the band edges with spin–orbit coupling (methods run: r²SCAN+SOC) used 39 vCPU-minutes.", "A calculation may also rest on runs that weren't added for it."]}}